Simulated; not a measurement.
{"formula": "Na2MgSi5O12", "space_group": "P2/c", "property": "point defect", "of": {"defect": "Mg on Si's site", "site": ["Si", "2f", 0.5, 0.8469, 0.25]}, "method": {"name": "HSE06 supercell at one k-point, with the atoms held where r²SCAN left them after a search in PBEsol, and corrected for its size", "program": "VASP 6.6.1, with our DFT code for the band gap and the permittivities, and pydefect 0.10.1 for the correction", "known_error": "This sort of defect wasn't checked systematically, but donors' levels deeper than 0.1 eV were 0.3 eV from measured ones on average, and anion vacancies' 0.5 eV; it binds localised holes less deeply than our study in r²SCAN, by up to 2 eV in the widest gaps."}, "notes": ["Only the nearest neighbours are listed, so longer bonds may be left out.", "The remaining notes are on the crystal's structure and ground state.", "The gap in r²SCAN is typically 20 to 30% too narrow, by our tests."], "caution": "Some of these results are doubtful; see the notes after them.", "values": {"host_band_gap_eV": 7.0, "stable_charges": [0, -1, -2], "further_charges_may_be_stable": true, "transition_levels": [{"charges": "0/-1", "above_valence_band_eV": null, "below_conduction_band_eV": null}, {"charges": "-1/-2", "above_valence_band_eV": 1.56, "below_conduction_band_eV": 5.44}]}, "structure": {"cell": {"a": 5.272, "b": 8.629, "c": 9.236, "beta": 104.62}, "sites": [["Na", "2e", 0, 0.052, 0.25], ["Na", "2f", 0.5, 0.4571, 0.25], ["Mg", "2e", 0, 0.6553, 0.25], ["Si", "2f", 0.5, 0.8469, 0.25], ["Si", "4g", 0.1989, 0.3351, 0.4628], ["Si", "4g", 0.3182, 0.1515, 0.0448], ["O", "4g", 0.0854, 0.2472, 0.0924], ["O", "4g", 0.1929, 0.4942, 0.9018], ["O", "4g", 0.2606, 0.1558, 0.8621], ["O", "4g", 0.3004, 0.307, 0.6439], ["O", "4g", 0.3168, 0.0151, 0.6243], ["O", "4g", 0.3994, 0.2336, 0.3872]], "relaxed_in": "r²SCAN", "starting_structure": "a measured one from the Crystallography Open Database"}, "ground_state": {"method": "r²SCAN", "program": "our DFT code", "energy_above_hull_meV_per_atom": 13, "magnetic_order": "none"}, "notes_on_the_results": {"notes": ["Charges from 0 to −2 were calculated, in a supercell of 120 atoms whose images lie 10.1 Å apart. There, at one mean-value k-point, away from Γ, VASP relaxed eleven defect structures with PBEsol, and then, with r²SCAN, the best at each charge that the defect held. A relaxation stops, often at its first step in the second functional, once it is predicted to gain under 4 meV more in the first or 8 meV in the second, and that gain is counted. One that runs out of steps may have up to 50 meV left. The size correction (after Kumagai and Oba) uses a static permittivity of 6.5 to 7.7 by axis. Of three sites it is on the one that is lowest at a charge of −2, by 1.63 and 2.45 eV in PBEsol. Its other charges were started only there, and on another site its levels may differ.", "VASP then ran HSE06 on two of the defect's structures and on the perfect cell, with the atoms held. Those are the states that were stable in r²SCAN or might become so, and the hybrid hasn't tested any other charge. The valence-band top is the perfect cell's highest level, moved by r²SCAN's step from its k-point to the true top, and the gap of 7.0 eV is HSE06's by our DFT code.", "As the Fermi level rises through the gap, the defect's charge goes from 0 to −1, then −2. (0/−1) isn't settled: at a charge of 0, a further hole may well be held like the one before it, but this method can't show by how much. (−1/−2) lies 1.56 eV above the valence-band top and 5.44 eV below the conduction-band bottom. It isn't known whether the defect can turn positive.", "Counting from the valence-band top, the study from r²SCAN's energies, in the same gap, has (0/−1) not settled; (−1/−2) at 2.47 eV. That study's energy at a charge of −1 isn't plain r²SCAN's, whose self-interaction tends to spread a carrier. The trapped hole's energy is taken from its orbital, as calculated in the same structure without that carrier.", "At a charge of −2, it has 6 O at 2.01 to 2.05 Å, where Si had 6 O at 1.77 to 1.82 Å. At a charge of −1, with one unpaired electron and 90% of the atoms' spin on two O, it has 6 O at 1.99 to 2.04 Å, where Si had 6 O at 1.77 to 1.82 Å.", "With self-interaction taken out, the study in r²SCAN traps a hole 2.47 eV from the valence-band top, at a charge of −1. Methods can differ by half an eV or more on such a carrier, even on one structure.", "HSE06 often makes so wide a gap too narrow, by a few tenths of an eV or, in the widest, by over 2 eV, so levels may lie further from one edge or both than is given, and one just inside the true gap may be missed."]}, "run_times": {"this_property": ["Our DFT code, r²SCAN single point (40 atoms, 24 k-points): 16 s on 4 vCPUs (AMD EPYC).", "Our DFT code, HSE06 single point with band energies (40 atoms, 16 k-points, bands at 1 k-point): 2.4 min on 16 vCPUs (Intel Xeon).", "Our DFT code, r²SCAN single point with band energies (40 atoms, 54 k-points, bands at 4 k-points): 10 s on 16 vCPUs (Intel Xeon).", "Our DFT code, r²SCAN DFPT Γ-point phonons, permittivity and Born charges with their ground state (40 atoms, 24 k-points, further k-points of its own for the field's response): 1.7 min on 16 vCPUs (AMD EPYC).", "pydefect, finite-size charge corrections, 20 runs: 2 to 7 s each on 4 vCPUs (AMD EPYC), summing to 76 s.", "Its runs, timed or not, include those on the perfect crystal, and the semilocal search for the defect's structures."]}}